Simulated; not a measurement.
{"property": "migration barrier, by several methods", "host": "Y2O3", "host_structure": "bixbyite", "defect": "interstitial Zn", "charge": 0, "unpaired_electrons": 0, "definition": "The highest point of the lowest path that was found on which the guest can travel without end in at least one direction, counted from the defect's lowest form (a form is a relaxed local minimum), at a fixed charge and spin. As for diffusion in equilibrium, the path needn't pass through that form, though a guest that starts there has to get out of it first. The guest may take a host atom's site while that atom stays beside it (within 3.3 Å for the lowest form, unless the path has a lower one, and about 4.7 Å on the way, or 0.3 Å more in the larger cell). It leaves out the energy to form the defect, and any trapping at others. That path is r²SCAN's, for travel in all three dimensions. A rough first look in r²SCAN tried the charges +2 and 0. This one was taken as the lowest of those over part of the gap. It needn't be the stable one at a given Fermi level.", "in_every_method": "The structures are r²SCAN's, in fixed supercells on the host's r²SCAN lattice, and the other methods' values are at those. A method shares the doubts of those that it builds on. There is no zero-point, thermal or spin–orbit term, and the two functionals have no added dispersion term. The values are for supercells with no spin polarisation, and a state with opposite moments on two parts of the defect can be lower.", "check_against_measurements": "The only measured barriers of interstitials in oxides were of H, Li and He in TiO₂, SnO₂ and In₂O₃. The methods agreed far better with each other than with those. The search can miss a lower form or path, which no later method would mend, and a measured barrier can include trapping or be along a harder direction.", "methods": [{"method": "r²SCAN", "program": "dft", "how": "Plane-wave PAW DFT, on the host's r²SCAN lattice, with the supercell fixed and all atoms free. Forms were relaxed from many starts and joined by climbing-image elastic bands, in r²SCAN at 420 eV, in 80 sites with one mean-value k-point. The search then went on from its low forms and hops in 320 sites with the Γ point. In all it took 127 relaxations and 69 bands in r²SCAN. r²SCAN's barrier is from single points on the deciding structures, at 520 eV with one mean-value k-point. Those runs were made earlier, and aren't among the times below.", "known_error": "It missed 5 measured barriers in oxides by 0.42 eV on average (at worst 1.16 too low).", "doubts": ["Some of these results are doubtful; see the notes after them."], "barrier_eV": 0.26, "notes_on_the_results": {"doubts": ["In r²SCAN a form with the displaced host atom further from the guest, or the host further rearranged, lies up to 0.4 eV below the lowest compact form. It isn't the zero here, so the barrier may be too low by that much, or the defect may break up before it travels."]}}, {"method": "HSE06", "program": "dft", "how": "r²SCAN's value, plus the change from r²SCAN to HSE06 in self-consistent single points, in 80 sites at 520 eV with one mean-value k-point.", "known_error": "It missed 5 measured barriers in oxides by 0.44 eV on average (at worst 1.17 too low).", "barrier_eV": 0.3}, {"method": "RPA+ on r²SCAN's orbitals", "program": "dft", "how": "r²SCAN's value, plus the change from r²SCAN to exact exchange with random-phase correlation and a local short-range correction, evaluated once on r²SCAN's orbitals. That is for the whole cell of 80 sites at 500 eV, without the cores' correlation, at the one k-point (½, ½, 0).", "known_error": "It missed 5 measured barriers in oxides by 0.47 eV on average (at worst 1.16 too low). Another k-point moved its change by up to 0.24 eV in a test with a small gap, and by 0.03 or less in four others.", "barrier_eV": 0.31, "each_run_with_its_scf": ["16.4 minutes on 32 vCPUs, with 19 GiB", "17.4 minutes on 32 vCPUs, with 19 GiB"]}, {"method": "RPA+ on HSE06's orbitals", "program": "dft", "how": "HSE06's value, plus the change from HSE06 to exact exchange with random-phase correlation and a local short-range correction, evaluated once on HSE06's orbitals. That is for the whole cell of 80 sites at 500 eV, without the cores' correlation, at the one k-point (½, ½, 0).", "known_error": "It missed 5 measured barriers in oxides by 0.47 eV on average (at worst 1.16 too low). Other k-points moved its change by up to 0.05 eV in five hops in Si and Ge.", "barrier_eV": 0.32, "each_run_with_its_scf": ["19.8 minutes on 32 vCPUs, with 22 GiB", "19.9 minutes on 32 vCPUs, with 22 GiB"]}, {"method": "CCSD(T) embedded in RPA+", "program": "dft", "how": "The value in RPA+ on HSE06's orbitals, plus the change when coupled cluster with singles, doubles and perturbative triples replaces it for 60 electrons on and around 1 Zn, 2 O and 4 Y, in the same cell and at the same k-point. It keeps about 8 to 11 virtual natural orbitals for each occupied one, with an MP2 correction for more. The rest of the crystal stays in RPA+.", "known_error": "It missed 5 measured barriers in oxides by 0.46 eV on average (at worst 1.13 too low). A larger region or more virtual orbitals moved it by up to 0.03 eV in five simple closed-shell hops.", "barrier_eV": 0.29, "each_run_with_its_scf_and_rpa": ["49.8 minutes on 32 vCPUs, with 36 GiB", "57.2 minutes on 32 vCPUs, with 37 GiB"]}], "warnings_in_those_runs": {"correlation_precision": "With these settings, the correlated method runs partly below double precision."}, "structures": {"about": "r²SCAN's places in the smaller cell, in Å, of the atoms near the change, at the minimum and then at the saddle, where like atoms are paired by nearness. The saddle needn't lie beside the minimum, so the arrows needn't show a single hop, and an atom's periodic image may be nearer to the guest than the place that is shown. A star marks CCSD(T)'s region.", "unit_cell_ang": [[10.609, 0.0, 0.0], [0.0, 10.609, 0.0], [0.0, 0.0, 10.609]], "supercell_ang": [[0.0, 10.609, 0.0], [10.609, 0.0, 0.0], [0.0, 0.0, -10.609]], "atoms": ["Zn* 0.00 0.00 0.00 → -0.12 -0.30 0.20", "O* -1.61 0.27 -1.04 → -1.28 0.76 -0.94", "O* 0.83 -1.54 -0.91 → 1.03 -1.36 -0.94", "Y* -2.90 -0.27 0.69 → -2.85 -0.32 0.75", "Y* -2.77 1.96 -1.99 → -2.78 2.01 -2.01", "Y* -0.17 -0.37 -2.65 → -0.12 -0.30 -2.60", "Y* -0.30 2.55 0.87 → -0.45 2.42 0.72", "O 1.24 1.51 2.03 → 1.25 1.41 1.80", "O -1.41 -1.75 1.65 → -1.50 -2.01 1.80", "Y 2.60 -0.22 0.77 → 2.61 -0.28 0.75", "Y -0.09 -0.21 2.97 → -0.12 -0.30 2.96", "Y 0.19 -3.02 0.68 → 0.21 -3.02 0.72", "O -1.42 1.19 -3.70 → -1.42 1.21 -3.71", "O -4.19 1.23 -0.38 → -4.13 1.19 -0.37", "O -1.67 3.52 -0.78 → -1.73 3.62 -0.81", "O 1.49 -1.64 2.14 → 1.55 -1.70 2.19", "O -1.74 1.14 2.12 → -1.79 1.10 2.19", "O -3.91 -1.69 -0.83 → -3.82 -1.67 -0.81", "O -1.79 -1.75 -3.30 → -1.76 -1.69 -3.21"]}, "run_times": ["r²SCAN single point, in the DFT code, 2 runs (81 atoms): 9 s each on 16 vCPUs (AMD EPYC).", "HSE06 single point, in the DFT code, 2 runs (81 atoms): 46 to 47 s each on 16 vCPUs (AMD EPYC).", "RPA+ single point on r²SCAN's orbitals, in the DFT code, 2 runs (81 atoms): 987 to 1,047 s each on 32 vCPUs (AMD EPYC).", "RPA+ single point on HSE06's orbitals, in the DFT code, 2 runs (81 atoms): 1,188 to 1,198 s each on 32 vCPUs (AMD EPYC).", "CCSD(T) within RPA+ single point on HSE06's orbitals, in the DFT code, 2 runs (81 atoms): 2,987 to 3,431 s each on 32 vCPUs (AMD EPYC)."]}